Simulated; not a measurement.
{"step": "cyclo[C(CHC)CH(O)CHCCH]* → CHCCHCH(O)CCHC*", "face": "Rh(100)", "about": "Part of a network of reactions for the thermal atomic layer deposition of Rh on itself. The slab was cut from the crystal at rev-vdW-DF2's lattice (a = 3.811 Å), and is 7.6 Å thick, with its lowest 60% of atoms held. In rev-vdW-DF2 its surface energy is 14% above that of the lowest face that was tried, (111). In rev-vdW-DF2's tests of this slab with Cl, CO and an adatom, a finer k-mesh than the energies' moved an energy of adsorption by up to 0.01 eV (0.6%), a wider cell (where the site was the same) by 0.007 eV (0.4%), and more held layers by 0.02 eV (1.1%), where the percentages are of those energies' mean size.", "method": "Plane-wave PAW DFT in our DFT code. rev-vdW-DF2 made the structures and vibrations, from starts that learned potentials proposed, and r²SCAN+rVV10, optB88-vdW and RPBE are single points on those structures. optB88-vdW is close kin to rev-vdW-DF2, so their agreement shows little, and RPBE has no dispersion, so it binds large fragments too weakly. A star marks what is adsorbed. Each fragment is alone in its cell on a clean face, where a film that grows is crowded and rough. Energies are electronic, with no zero-point energy unless they say so. The slab is Rh80, with its lowest 48 atoms held, in a cell of 1.16 nm² by 25 Å, with a dipole correction. Its k-mesh is 2×2 shifted for structures and 3×3 for energies, which are extrapolated from a Gaussian smearing of 0.2 eV. Each energy had a search for lower electronic states. rev-vdW-DF2's also tested for a magnet, and the other methods have spin only where it found one. Wavenumbers are with the slab held still, so by the reduced mass the stretch of a bond to one of its atoms is too low, by up to about half where that atom is much the lighter. Reactants and products are each at their lowest found, and apart, from runs that aren't among those timed here. Atoms count as bonded within 1.22 times the sum of their covalent radii plus 0.1 Å, and hollows of different stacking aren't told apart.", "search": "The learned potential PET-MAD began 18 scans and 40 guesses with the bonds half made, and refined the lowest, which it also tried at 24 other places. Another learned potential climbed from 32 copies of the lowest tops. DFT tried 1 of the lowest paths, and a lower one may exist. Moves between sites and conformers are taken to be faster than the step. One calculator jumped between all these structures, which is the likely cause of any warning on its trajectory's energy.", "known_errors": ["Against 15 barriers of small molecules on Ru, Rh, Ir and NiAl, derived from measurements (three are those of functionals that match molecular beams, one of them RPBE), the mean absolute error was 0.41 eV (46% of the mean size) in rev-vdW-DF2, 0.50 (55%) in r²SCAN+rVV10, 0.35 (39%) in optB88-vdW and 0.16 (18%) in RPBE. On average rev-vdW-DF2 put the 7 from the gas 0.56 eV (77%) too low, the 5 splittings on the surface 0.29 eV (31%) too low and the 3 recombinations 0.28 eV (22%) too high. In rev-vdW-DF2, 29 differences between them of over 0.2 eV (0.87 on average) were 58% off, and 86% had the right sign. So rev-vdW-DF2 missed our pass mark (0.2 eV and 25%, with differences under 50% off and 85% right in sign). RPBE met it. Trends between faces are barely tested. No measured case had a halogen, a precursor or a large ligand, or was on Mo or a silicide.", "A random 162 steps were searched again on PET-MAD alone, about three times as hard and from another seed. In rev-vdW-DF2 its top was over 0.1 eV lower (about 14% of a typical barrier) in 24, and that much higher in 11. Only 10 of the lower ones were converged saddles that lead to the products, and those were at most 0.5 eV lower.", "As a test of the program alone, VASP made r²SCAN+rVV10 single points on the same structures for 1099 steps of smaller fragments without spin. Its barriers differed from our DFT code's by a mean 0.004 eV (0.6% of their mean size), and by at most 0.03."], "outcome": "The top is a saddle that was converged on DFT's forces, with a negative curvature along its mode. DFT relaxations from its two sides gave the structures before and after it. Those could stop at 0.05 eV/Å, so either may be a shelf and no true minimum.", "top_above_the_reactants_eV": {"rev-vdW-DF2": 0.77, "r²SCAN+rVV10": 0.87, "optB88-vdW": 0.78, "RPBE": 0.67, "range": "0.20 eV, 26% of their mean size (0.10 eV without RPBE)"}, "reaction_energy_eV": {"rev-vdW-DF2": -0.47, "r²SCAN+rVV10": -0.49, "optB88-vdW": -0.51, "RPBE": -0.61, "range": "0.14 eV, 27% of their mean size (0.04 eV without RPBE)", "signs": "agree"}, "rates": {"about": "By transition-state theory, at kT/h over the highest in free energy of the top and the two sides, with no tunnelling, diffusion or count of equivalent paths. Where two fragments meet, a constant is per site, and is to be multiplied by both coverages. The adsorbate's atoms vibrate harmonically on a rigid slab, with imaginary modes and those under 50 cm⁻¹ raised to that, which understates the entropy of what is loosely bound.", "°C": [200, 300, 400], "forward": {"rev-vdW-DF2_zero_point_change_to_the_top_eV": -0.05, "rev-vdW-DF2_prefactor_over_the_top_at_300_°C_per_s": "1.1e+13", "log10_rate_constant_per_s": {"rev-vdW-DF2": [5.4, 6.8, 7.8], "r²SCAN+rVV10": [4.3, 5.9, 7.0], "optB88-vdW": [5.2, 6.6, 7.6], "RPBE": [6.4, 7.6, 8.5], "range": [2.1, 1.7, 1.5], "range_without_RPBE": [1.1, 0.9, 0.8]}}, "backward": {"rev-vdW-DF2_zero_point_change_to_the_top_eV": -0.05, "rev-vdW-DF2_prefactor_over_the_top_at_300_°C_per_s": "1.0e+13", "log10_rate_constant_per_s": {"rev-vdW-DF2": [0.3, 2.6, 4.2], "r²SCAN+rVV10": [-1.0, 1.5, 3.2], "optB88-vdW": [-0.2, 2.1, 3.8], "RPBE": [-0.1, 2.2, 3.9], "range": [1.3, 1.1, 1.0], "range_without_RPBE": [1.3, 1.1, 1.0]}}}, "in_rev-vdW-DF2": {"apart": {"cyclo[C(CHC)CH(O)CHCCH]*": "C to 3 Rh; C to 1 Rh (×3); C to 2 Rh (×2); O to 2 Rh", "CHCCHCH(O)CCHC*": "C to 3 Rh; C to 1 Rh (×2); C to 2 Rh (×3); O to 1 Rh"}, "along_the_path": {"before": {"eV_against_the_top_on_the_structures_mesh": -0.66, "parting_C4–C5_Å": 1.47, "bonded": "C to 4 Rh; C to 1 Rh (×4); C to 2 Rh; O to 1 Rh"}, "top": {"eV_against_the_top_on_the_structures_mesh": 0.0, "parting_C4–C5_Å": 1.93, "bonded": "C to 4 Rh; C to 1 Rh (×3); C to 2 Rh (×2); O to 1 Rh"}, "after": {"eV_against_the_top_on_the_structures_mesh": -0.84, "parting_C4–C5_Å": 2.78, "bonded": "C to 3 Rh; C to 1 Rh (×2); C to 2 Rh (×3); O to 1 Rh"}}, "at_the_top": {"bonds_to_the_slab_Å": {"C1–Rh(s)": [1.99, 2.02, 2.18, 2.37], "C2–Rh(s)": [2.31], "C4–Rh(s)": [2.04], "C5–Rh(s)": [2.08, 2.2], "C7–Rh(s)": [2.04, 2.18], "C8–Rh(s)": [2.11], "O12–Rh(s)": [1.99]}, "own_bonds_Å": {"C1–C2": 1.44, "C2–C4": 1.42, "C5–C7": 1.46, "C7–C8": 1.43, "C4–C10": 1.53, "C8–C10": 1.53, "C10–O12": 1.41}, "bader_charge_e": -1.15, "bader_charges_e": {"C1": -0.38, "C2": -0.04, "C4": -0.14, "C5": -0.22, "C7": -0.18, "C8": -0.09, "C10": 0.55, "O12": -0.91}, "work_function_eV": {"clean": 5.37, "with_it": 4.84}, "d_band_centre_of_the_bonded_atoms_when_clean_eV": -1.69, "largest_move_of_a_slab_atom_Å": 0.15, "wavenumbers_cm-1": "517i 151 184 222 287 299 366 375 398 421 451 458 502 537 558 637 706 751 791 809 889 925 958 978 1028 1086 1143 1183 1214 1235 1292 1305 2829 2980 3000 3061", "structure_Å": "C1 0.00 0.00 1.04; C2 -1.00 -0.14 2.08; H3 -0.91 -0.86 2.91; C4 -2.11 0.72 1.88; C5 -2.17 2.63 1.60; H6 -1.59 2.98 2.47; C7 -3.62 2.75 1.54; C8 -4.37 1.65 2.07; H9 -5.38 1.73 2.47; C10 -3.49 0.46 2.48; H11 -3.39 0.39 3.59; O12 -4.03 -0.77 2.06; Rh(s) -1.52 -1.27 0.13; Rh(s) -1.61 1.40 0.02; Rh(s) 1.17 -1.30 0.08; Rh(s) 1.09 1.40 0.07; Rh(s) -1.54 4.10 0.07; Rh(s) -4.25 4.10 0.15; Rh(s) -4.34 1.42 -0.03; Rh(s) -4.26 -1.24 0.14"}}, "run_times": ["a search for a fragment's poses with the learned potential PET-MAD (92 atoms): 1,192 s on 16 vCPUs (Intel Xeon).", "a search for a step's saddles with the learned potential PET-MAD (92 atoms): 495 s on 16 vCPUs (AMD EPYC).", "rev-vdW-DF2 search for a saddle and its ends in our DFT code, with the learned potential PET-MAD choosing the steps (92 atoms): 713 s on 16 vCPUs (AMD EPYC).", "rev-vdW-DF2 relaxation of a slab in our DFT code (80 atoms): 67 s on 16 vCPUs (Intel Xeon).", "rev-vdW-DF2 single point on a slab in our DFT code, with a search for lower electronic states, 3 runs (80 to 92 atoms): 36 to 545 s each on 16 vCPUs (AMD EPYC).", "r²SCAN+rVV10 single point on a slab in our DFT code, with a search for lower electronic states, 2 runs (80 to 92 atoms): 157 to 224 s each on 16 vCPUs (AMD EPYC).", "optB88-vdW single point on a slab in our DFT code, with a search for lower electronic states, 2 runs (80 to 92 atoms): 129 to 203 s each on 16 vCPUs (Intel Xeon).", "RPBE single point on a slab in our DFT code, with a search for lower electronic states, 2 runs (80 to 92 atoms): 105 to 153 s each on 16 vCPUs (Intel Xeon).", "searches for saddles and their ends with a learned potential, and not DFT (92 atoms): 19 s on one shared H100.", "rev-vdW-DF2 force constants of an adsorbate by finite differences in our DFT code, 2 runs (92 atoms): 795 to 1,654 s each on 16 vCPUs (AMD EPYC, Intel Xeon)."]}